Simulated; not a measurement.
{"formula": "BiS2", "space_group": "P2_1", "property": "one free layer's structure and bands, and the energy to peel it off the crystal", "method": {"name": "r²SCAN+rVV10, with HSE06 for the gap that is marked so", "program": "dft", "known_error": "In our tests its exfoliation energies lay within the wide scatter of measurements for three crystals and 35% under the one measurement for a fourth, the gaps of 11 monolayers were on average a fifth narrower than tunnelling spectra give on a substrate (which itself narrows them), and the ionisation energies of three dichalcogenides were within 0.15 eV of the usual values on a substrate, so that with the narrow gaps their affinities came out 0.4 to 0.6 eV too large, while wide-gap BN's ionisation energy was 1.5 eV too small. Those tests were all without HSE06."}, "notes": ["Here k is in the reciprocal vectors of the layer's cell.", "The layer's other figures leave out spin–orbit coupling.", "The shortest contact between the crystal's layers is S–S.", "The layer was relaxed with about 14 Å of vacuum between its images, keeping its symmetry, and wasn't tested for distortions or unstable vibrations. Its cell is converged to about 0.3% by its stress, with any steps made between relaxations in fixed cells.", "The space group and the ground state are the bulk crystal's, as are the sizes of the errors in the later notes, though their warnings about the method hold for the layer too.", "The remaining notes are on the crystal's structure and ground state.", "Without spin–orbit coupling, the gap in r²SCAN+rVV10 of a compound of Pb, Bi or Po can be far wider than the real one, as it is in PbTe and Bi₂Te₃.", "With spin–orbit coupling a gap in r²SCAN+rVV10 is usually too narrow, so it needn't be nearer the real one than the gap without."], "caution": "Some of these results are doubtful; see the notes after them.", "structure": {"free_layer": {"layer_group_in_its_standard_setting": "c2/m11", "cell": {"a": 4.091, "b": 7.26, "gamma": 106.37}, "columns": ["element", "x", "y", "height_Å"], "atoms": [["Bi", 0.1677, 0.3354, -1.175], ["Bi", 0.8323, 0.6646, 1.175], ["S", 0.8107, 0.6214, -1.307], ["S", 0.5261, 0.0521, -0.959], ["S", 0.4739, 0.9479, 0.959], ["S", 0.1893, 0.3786, 1.307]], "relaxed_in": "r²SCAN+rVV10"}, "bulk_crystal": {"cell": {"a": 4.028, "b": 10.156, "c": 7.313, "beta": 106.03}, "sites": [["Bi", "2a", 0.0583, 0, 0.1192], ["Bi", "2a", 0.2796, 0.7647, 0.5584], ["S", "2a", 0.0838, 0.2538, 0.1693], ["S", "2a", 0.2958, 0.509, 0.591], ["S", "2a", 0.37, 0.2277, 0.7403], ["S", "2a", 0.4186, 0.0368, 0.8396]], "relaxed_in": "r²SCAN+rVV10", "starting_structure": "a guess, made by putting other elements into another crystal's structure, and relaxing or resizing it with learned potentials"}}, "values": {"exfoliation_energy_meV_per_Å2": 43.0, "exfoliation_energy_meV_per_atom": 203, "layer_band_gap_eV": 1.54, "layer_gap_is_direct": false, "layer_least_direct_gap_eV": 1.85, "layer_valence_top_at": "a point near k = (0.37, −0.18)", "layer_conduction_bottom_at": "Γ", "layer_band_gap_hse06_eV": 2.03, "layer_band_gap_with_spin_orbit_eV": 1.1, "layer_ionisation_energy_eV": 4.86, "layer_electron_affinity_eV": 3.32, "layer_magnetic_order": "none", "layer_thickness_between_outermost_nuclei_Å": 2.61, "layer_strain_when_freed_percent": {"least": -0.9, "greatest": 1.6}, "layer_spacing_in_the_crystal_Å": 5.08, "shortest_contact_between_layers_Å": 3.04}, "ground_state": {"method": "r²SCAN+rVV10", "program": "dft", "energy_above_hull_meV_per_atom": 22, "magnetic_order": "none"}, "notes_on_the_results": {"notes": ["Where the edges lie is less sure than the gap, since other valleys may come close.", "In HSE06, by the DFT code, at the same positions and without spin–orbit coupling, the layer's gap is 2.03 eV, indirect by 0.36 eV. The crystal's gap in HSE06 is 1.52 eV.", "In the DFT code's r²SCAN+rVV10, the layer's gap is 1.10 eV with spin–orbit coupling and 1.54 eV without.", "The remaining notes are on the crystal's structure and ground state.", "The crystal's structure is within 0.1 Å of space group Cmc2_1.", "Another structure of this formula, one from the Materials Project in space group C2/m, lies 11 meV per atom below the crystal."]}, "run_times": {"this_property": ["r²SCAN+rVV10 single point, 4 runs: from 7 s (6 atoms, 15 k-points, cell with vacuum) to 22 s (12 atoms, 108 k-points) on 4 vCPUs (AMD EPYC), summing to 54 s.", "r²SCAN+rVV10 single point, 7 runs (12 atoms, 108 k-points): 8 to 14 s each on 16 vCPUs (AMD EPYC), summing to 73 s.", "r²SCAN+rVV10 relaxation in a fixed cell, 4 runs (6 atoms, 36 k-points, cell with vacuum): from 8 s (4 steps) to 10 s (6 steps) on 16 vCPUs (AMD EPYC), summing to 37 s.", "r²SCAN+rVV10 single point with band energies, 2 runs (6 atoms, bands at 50 k-points, cell with vacuum): 9 s (36 k-points) and 11 s (24 k-points) on 16 vCPUs (AMD EPYC).", "r²SCAN+rVV10 single point with band energies, 2 runs (6 atoms, bands at 36 k-points, cell with vacuum): 11 s (24 k-points) and 16 s (36 k-points) on 4 vCPUs (AMD EPYC).", "HSE06 single point with band energies, 2 runs: 18 s (6 atoms, 24 k-points, bands at 5 k-points, cell with vacuum) and 42 s (12 atoms, 56 k-points, bands at 4 k-points) on 16 vCPUs (AMD EPYC).", "r²SCAN+rVV10+SOC single point with band energies, 2 runs (6 atoms, 15 k-points, cell with vacuum): 11 s (bands at 14 k-points) and 17 s (with a search for the band edges over many further k-points) on 16 vCPUs (AMD EPYC).", "Together these used 64 vCPU-minutes."]}}